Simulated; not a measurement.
{"formula": "Zr3TiO8", "space_group": "I-42m", "property": "point defect", "of": {"defect": "interstitial Zr"}, "method": {"name": "HSE06 supercell at one k-point, with the atoms held where r²SCAN left them after a search in PBEsol, and corrected for its size", "program": "VASP 6.6.1, with our DFT code for the band gap and the permittivities, and pydefect 0.10.1 for the correction", "known_error": "This sort of defect wasn't checked systematically, but donors' levels deeper than 0.1 eV were 0.3 eV from measured ones on average, and anion vacancies' 0.5 eV."}, "notes": ["Charges from +4 to +2 were calculated, in a supercell of 60 atoms whose images lie 9.5 Å apart. There, at one mean-value k-point, away from Γ, VASP relaxed eight defect structures with PBEsol, and then, with r²SCAN, the best at each charge that the defect held. A relaxation stops, often at its first step in the second functional, once it is predicted to gain under 4 meV more in the first or 8 meV in the second, and that gain is counted. One that runs out of steps may have up to 50 meV left. The size correction (after Kumagai and Oba) uses a static permittivity of 18 to 49 by axis.", "Where Zr has a partly filled d or f shell, its levels are less sure, since its structures and spins are r²SCAN's, and a hybrid too can misplace such a shell.", "Each charge's spin was chosen in PBEsol, at a k-point that splits degenerate levels, so a higher one may be the true one. Only its likeliest places were calculated, so a lower one may have been missed. Only the nearest neighbours are listed, so longer bonds may be left out.", "In such a compound of Ti, HSE06's gap may be too wide as well as too narrow, and the levels' depths err with it.", "The remaining notes are on the crystal's structure and ground state.", "In a wide-gap oxide of Ti, V, Nb, Ta, Mo or W, the gap in r²SCAN is typically 0 to 15% below the measured edge of absorption, by our tests."], "caution": "Some of these results are doubtful; see the notes after them.", "structure": {"cell": {"a": 5.041, "c": 10.462}, "sites": [["Zr", "2a", 0, 0, 0], ["Zr", "4d", 0, 0.5, 0.25], ["Ti", "2b", 0, 0, 0.5], ["O", "8i", 0.2073, 0.2073, 0.1572], ["O", "8i", 0.2222, 0.2222, 0.4085]], "relaxed_in": "r²SCAN", "starting_structure": "a calculated one from the Materials Project"}, "values": {"host_band_gap_eV": 5.13, "stable_charges": null, "transition_levels": [{"charges": "+4/+3", "above_valence_band_eV": 3.59, "below_conduction_band_eV": 1.54}, {"charges": "+3/+2", "above_valence_band_eV": 4.76, "below_conduction_band_eV": 0.37}, {"charges": "+2/+1", "above_valence_band_eV": null, "below_conduction_band_eV": null}, {"charges": "+1/0", "above_valence_band_eV": null, "below_conduction_band_eV": null}]}, "ground_state": {"method": "r²SCAN", "program": "our DFT code", "energy_above_hull_meV_per_atom": 22, "magnetic_order": "none"}, "notes_on_the_results": {"notes": ["VASP then ran HSE06 on three of the defect's structures and on the perfect cell, with the atoms held. Those are the states that were stable in r²SCAN or might become so, and the hybrid hasn't tested any other charge. The valence-band top is the perfect cell's highest level, moved by r²SCAN's step from its k-point to the true top, and the gap of 5.1 eV is HSE06's by our DFT code.", "As the Fermi level rises through the gap, the defect's charge seems to go from +4 to +3, then +2, then +1, then 0. (+4/+3) lies 3.59 eV above the valence-band top and 1.54 eV below the conduction-band bottom. (+3/+2) lies 4.76 eV above the valence-band top and 0.37 eV below the conduction-band bottom. (+2/+1) isn't settled: at a charge of +1, its electron might trap itself in so polar a crystal, and no distortion that would trap it was calculated. (+1/0) isn't settled: at a charge of +1, its electron might trap itself in so polar a crystal, and no distortion that would trap it was calculated. It isn't known whether the defect can turn negative.", "Counting from the valence-band top, the study from r²SCAN's energies, in the same gap, has (+4/+3) at 3.77 eV; (+3/+2) at 4.32 eV; (+2/+1) not settled; (+1/0) not settled. Not all of that study's levels are settled.", "At a charge of +4, it has 8 O at 1.98 to 2.32 Å, and one Ti atom has moved 1.7 Å away from it. At a charge of +3, with one unpaired electron and 86% of the atoms' spin on one Ti, it has 8 O at 1.99 to 2.33 Å, and one Ti atom has moved 1.7 Å away from it. At a charge of +2, it has 8 O at 2.15 to 2.32 Å."]}, "run_times": {"this_property": ["Our DFT code, r²SCAN single point (12 atoms, 75 k-points): 4 s on 4 vCPUs (AMD EPYC 9R45).", "Our DFT code, HSE06 single point with band energies (12 atoms, 75 k-points, bands at 6 k-points): 58 s on 16 vCPUs (AMD EPYC).", "Our DFT code, r²SCAN single point with band energies (12 atoms, 147 k-points, bands at 4 k-points): 7 s on 4 vCPUs (AMD EPYC).", "Our DFT code, r²SCAN DFPT Γ-point phonons, permittivity and Born charges with their ground state (12 atoms, 75 k-points, further k-points of its own for the field's response): 16 s on 16 vCPUs (Intel Xeon).", "pydefect, finite-size charge corrections, 14 runs: 2 to 3 s each on 4 vCPUs, summing to 30 s.", "Its runs, timed or not, include those on the perfect crystal, and the semilocal search for the defect's structures."]}}